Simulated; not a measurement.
{"fragment": "I", "formula": "I", "face": "PtSi(011)", "about": "Part of a network of reactions for the thermal atomic layer deposition of PtSi on itself. The slab was cut from the crystal at rev-vdW-DF2's lattice (a = 5.657, b = 3.626, c = 5.967 Å), and is 8.2 Å thick, with its lowest 50% of atoms held and Si outermost. In rev-vdW-DF2 it had the lowest surface energy of 37 endings of 9 low-index faces that aren't polar, each in its smallest cell, at chemical potentials midway between those of the film's equilibria with its two neighbouring solids. In rev-vdW-DF2's tests of this slab with Cl, CO and an adatom, a finer k-mesh than the energies' moved an energy of adsorption by up to 0.02 eV (1.4%), and more held layers by 0.11 eV (9.7%), where the percentages are of those energies' mean size.", "method": "Plane-wave PAW DFT. rev-vdW-DF2 made the structures and vibrations, from starts that learned potentials proposed, and r²SCAN+rVV10, optB88-vdW and RPBE are single points on those structures. optB88-vdW is close kin to rev-vdW-DF2, so their agreement shows little, and RPBE has no dispersion, so it binds large fragments too weakly. A star marks what is adsorbed. Each fragment is alone in its cell on a clean face, where a film that grows is crowded and rough. Energies are electronic, with no zero-point energy unless they say so. The slab is Pt48Si48, with its lowest 48 atoms held, in a cell of 1.58 nm² by 22.5 Å, with a dipole correction. Its k-mesh is 2×2 shifted for structures and 2×2 shifted for energies, which are extrapolated from a Gaussian smearing of 0.2 eV. Each energy had a search for lower electronic states. rev-vdW-DF2's also tested for a magnet, and the other methods have spin only where it found one. Free molecules and solids were relaxed in rev-vdW-DF2 too, in cells and meshes of their own, and each method has one cutoff for them and the slab. Atoms count as bonded within 1.22 times the sum of their covalent radii plus 0.1 Å, and hollows of different stacking aren't told apart. Wavenumbers are with the slab held still, so by the reduced mass the stretch of a bond to one of its atoms is too low, by up to about half where that atom is much the lighter.", "search": "The learned potential PET-MAD relaxed 32 starts, which were made by docking it at random sites. Another learned potential relaxed 48 more starts. DFT relaxed 1 of the proposed structures.", "known_errors": ["Against 9 binding energies of H, O and small molecules on Ru, Rh and Ir, derived from measurements, the mean absolute error was 0.33 eV (29% of the mean size) in rev-vdW-DF2, 0.49 (43%) in r²SCAN+rVV10, 0.33 (29%) in optB88-vdW and 0.29 (25%) in RPBE. In rev-vdW-DF2, all of them were too strong. RPBE's error is mostly that of NH₃ and two alkanes, which it binds too weakly or not at all. In rev-vdW-DF2, 7 differences between them of over 0.2 eV (0.61 on average) were 25% off, and 100% had the right sign. So rev-vdW-DF2 missed our pass mark (0.2 eV and 25%, with differences under 50% off and 85% right in sign). Trends between faces are barely tested. No measured case had a halogen, a precursor or a large ligand, or was on Mo or a compound.", "A random 75 early fragments were searched again, about three times as hard and from another seed. In rev-vdW-DF2 that found a state over 0.1 eV lower (3% of a mean formation energy) in 6 of them, by at most 0.8 eV. The larger ones among them had had about 50 to 65 starts on PET-MAD, where later ones have 112."], "adsorption_energy_eV": {"reaction": "I(g) → I*", "unpaired_electrons_in_the_gas": 1, "rev-vdW-DF2": -2.73, "r²SCAN+rVV10": -2.89, "optB88-vdW": -2.72, "RPBE": -2.31, "range": "0.58 eV, 22% of their mean size (0.17 eV without RPBE)", "signs": "agree"}, "formation_energy_eV": {"reaction": "HI(g) → I* + 0.5 H2(g)", "rev-vdW-DF2": -1.6, "r²SCAN+rVV10": -1.79, "optB88-vdW": -1.64, "RPBE": -1.28, "range": "0.51 eV, 32% of their mean size (0.19 eV without RPBE)", "signs": "agree"}, "desorption": {"about": "Whole, by detailed balance with an ideal gas, assuming that every collision sticks with no barrier, on 15 sites a nm². It may react sooner. The adsorbate's atoms vibrate harmonically on a rigid slab, with imaginary modes and those under 50 cm⁻¹ raised to that, which understates the entropy of what is loosely bound.", "°C": [200, 300, 400], "rev-vdW-DF2_zero_point_change_on_adsorbing_eV": 0.02, "free_energy_of_adsorption_at_10_Pa_eV": {"rev-vdW-DF2": [-1.73, -1.53, -1.33], "r²SCAN+rVV10": [-1.89, -1.69, -1.49], "optB88-vdW": [-1.73, -1.53, -1.32], "RPBE": [-1.32, -1.12, -0.91]}, "log10_rate_constant_per_s": {"rev-vdW-DF2": [-14.6, -9.6, -6.1], "r²SCAN+rVV10": [-16.3, -11.0, -7.3], "optB88-vdW": [-14.6, -9.6, -6.1], "RPBE": [-10.2, -6.0, -3.1], "range": [6.1, 5.0, 4.2], "range_without_RPBE": [1.7, 1.4, 1.2]}}, "in_rev-vdW-DF2": {"bonded": "I to 1 Si", "bonds_to_the_slab_Å": {"I1–Si(s)": [2.47]}, "bader_charge_e": -0.43, "work_function_eV": {"clean": 5.07, "with_it": 5.08}, "largest_move_of_a_slab_atom_Å": 0.07, "wavenumbers_cm-1": "28 34 142", "structure_Å": "I1 0.00 0.00 2.33; Si(s) -0.46 0.38 -0.07"}, "run_times": ["a search for a fragment's poses with the learned potential PET-MAD (97 atoms): 67 s on 16 vCPUs (AMD EPYC).", "relaxations with a learned potential, and not DFT (97 atoms): 4 s on one shared H100.", "rev-vdW-DF2 relaxation of a slab, 2 runs (96 to 97 atoms): 43 to 77 s each on 16 vCPUs (AMD EPYC).", "rev-vdW-DF2 single point on a slab, with a search for lower electronic states, 3 runs (96 to 97 atoms): 43 to 395 s each on 16 vCPUs (AMD EPYC, Intel Xeon).", "r²SCAN+rVV10 single point on a slab, with a search for lower electronic states, 2 runs (96 to 97 atoms): 118 to 204 s each on 16 vCPUs (AMD EPYC).", "optB88-vdW single point on a slab, with a search for lower electronic states, 2 runs (96 to 97 atoms): 42 to 54 s each on 16 vCPUs (AMD EPYC).", "RPBE single point on a slab, with a search for lower electronic states, 2 runs (96 to 97 atoms): 36 to 59 s each on 16 vCPUs (AMD EPYC, Intel Xeon).", "rev-vdW-DF2 force constants of an adsorbate by finite differences in the DFT code (97 atoms): 116 s on 16 vCPUs (AMD EPYC)."]}